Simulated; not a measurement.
{"material": "Zr₃Au on O-terminated diamond(001)", "family": "contacts to diamond", "design": {"semiconductor": "diamond", "face": "(001)", "contact": "Zr3Au", "termination": "O"}, "name": "Zr₃Au on O-terminated diamond(001)", "semiconductor": "diamond", "semiconductor_face": "(001)", "contact": "Zr3Au", "contact_structure": "relaxed from COD 1510331", "contact_space_group": "Pm-3n", "spin": "none, so any magnetic order is left out", "terminating_element": "O", "segregated_element": null, "method": "Periodic cells of alternating semiconductor and contact, each with two interfaces and its own orientation of the contact, which takes the strain. The learned potential PET-MAD chose each cell's endings and arrangement. Our DFT code then relaxed all but the semiconductor's middle in r²SCAN (PAW, 480 eV). A barrier joins r²SCAN's Fermi level to the bulk's HSE06 band edges through the electrostatic potential in that middle, with spin–orbit coupling in the valence edge. It and the interface energy are means of the cell's two interfaces. The interface energy is against the bulk semiconductor and the strained contact, whose strain energy is the learned potential's, at the chemical potentials given, which are in the middle of any range that is left free, and against the pure element for any added atoms. That with no reservoir has each cell at the potentials that favour it least, of those that the two crystals allow. A relaxation has settled once its forces are under 0.12 eV/Å and the next step promises under 0.03 eV, or once they are under 0.35 eV/Å and two steps have gained under 0.03 eV.", "check_against_measurements": {"summary": "This method failed its comparison with measurements on such contacts. Against published hole barriers of 38 contacts on bare or terminated diamond, it was 0.62 eV off (root mean square), and 0.31 eV too high on average. The difference between two contacts or terminations was 0.66 eV off, which ties with the 0.67 eV of predicting none. Compounds and interface energies are unchecked. That comparison came before terminated faces were made to keep their order, and a rerun of most of those cases was no better. The calculated gap is 5.30 eV, against a measured 5.47 (as quoted by Baumann and Nemanich, Journal of Applied Physics 83, 2072, 1998). So these values are this method's, and aren't known to be a real contact's.", "properties": {}}, "notes": ["with one cell, the barrier is that of the arrangement found, and another search could give a different one", "the interface energy includes the added atoms' binding, against their own gas or crystal, so it can be negative", "every interface is clean and at 0 K; the search lets the outer 3 to 4 Å of each crystal mix, which for a reactive metal can take up most or all of the contact, as that may be only 11 Å thick", "the search is short and can miss the lowest arrangement, and the barriers have no image lowering or band bending", "the k-mesh is shifted to leave out the zone's centre, so states at a band's very edge aren't sampled; a negative barrier means that the Fermi level lies in the band, and its size is rough", "VASP supplied the band edges' small steps from the k-mesh to the true extrema, and the spin–orbit shift", "each face has one terminating atom for each of its outer atoms, and the search favoured arrangements that keep that layer on it under the contact"], "electron_barrier_eV": 3.24, "hole_barrier_eV": 2.06, "hse06_band_gap_eV": 5.3, "interface_energy_J_per_m2": -4.28, "interface_energy_with_no_reservoir_J_per_m2": -4.22, "values_are": "means over the cells", "cells_without_a_result": 0, "barrier_standard_error_eV": 0.52, "barrier_standard_error_is": "from the 0.52 eV by which such a contact's cells usually scatter", "chemical_potentials_against_the_elements_eV": {"C": 0.0, "Zr": -0.26, "Au": -0.77}, "cells": [{"contact_face": "(100)", "contact_strains_percent": [2.2, 2.2], "area_angstrom2": 31.7, "formula": "C85Au7O10Zr20", "electron_barrier_eV": 3.24, "hole_barrier_eV": 2.06, "interface_energy_J_per_m2": -4.28, "rough_electron_barriers_at_the_semiconductors_upper_and_lower_faces_from_the_field_in_its_middle_eV": [3.47, 3.0], "k_mesh": [6, 6, 1], "largest_force_eV_per_angstrom": 0.312, "relaxation_settled": true, "thickest_mixed_layer_angstrom": 0.0, "contact_atoms": 27, "contact_atoms_over_3.6_angstrom_from_the_semiconductors": 21, "structure_from_the_learned_potential": {"lattice_angstrom": [[2.518, 5.035, 0.0], [-5.035, 2.518, 0.0], [-1.588, 1.916, 35.818]], "species": ["Zr", "Au", "Zr", "Au", "Zr", "Zr", "Zr", "O", "O", "O", "O", "O", "C", "C", "C", "C", "C", "C", "C", "C", "C", "C", "C", "C", "C", "C", "C", "C", "C", "C", "C", "C", "C", "C", "C", "C", "C", "C", "C", "C", "C", "C", "C", "C", "C", "C", "C", "C", "C", "C", "C", "C", "C", "C", "C", "C", "C", "C", "C", "C", "C", "C", "C", "C", "C", "C", "C", "C", "C", "C", "C", "C", "C", "C", "C", "C", "C", "C", "C", "C", "C", "C", "C", "C", "C", "C", "C", "C", "C", "C", "C", "C", "C", "C", "C", "C", "C", "O", "O", "O", "O", "O", "Zr", "Zr", "Zr", "Au", "Zr", "Zr", "Au", "Zr", "Au", "Zr", "Zr", "Zr", "Au", "Zr", "Zr", "Zr", "Au", "Zr", "Zr", "Zr"], "cartesian_positions_angstrom": [[-1.862, 2.052, -12.557], [-1.706, 5.204, -12.537], [-4.282, 3.348, -12.344], [0.933, 3.476, -11.156], [-1.505, 3.762, -9.829], [-1.631, 6.465, -9.782], [-1.186, 1.009, -9.586], [-2.666, 2.47, -8.463], [-0.17, 5.026, -8.466], [-2.578, 5.027, -8.362], [-0.266, 2.497, -8.306], [2.435, 5.001, -8.26], [-0.471, 5.035, -7.103], [-2.976, 2.529, -7.088], [-2.126, 5.03, -7.065], [-0.024, 2.515, -7.073], [-4.604, 2.532, -7.004], [-0.044, 3.778, -6.296], [-0.086, 6.287, -6.268], [-2.522, 3.778, -6.245], [0.065, 1.272, -6.237], [-2.432, 6.302, -6.215], [1.27, 3.797, -5.4], [-1.274, 1.249, -5.398], [-1.272, 3.73, -5.328], [-3.754, 3.836, -5.31], [-1.256, 6.292, -5.268], [1.257, 5.039, -4.488], [-1.264, 2.5, -4.462], [1.261, 2.548, -4.451], [-1.257, 5.025, -4.426], [-3.773, 2.536, -4.43], [0.0, 5.036, -3.561], [-2.518, 2.518, -3.561], [-2.518, 5.036, -3.561], [0.0, 0.0, -3.561], [0.0, 2.518, -3.561], [0.0, 6.294, -2.67], [-2.518, 3.777, -2.67], [-2.518, 6.294, -2.67], [0.0, 1.259, -2.67], [0.0, 3.777, -2.67], [1.259, 3.777, -1.78], [-1.259, 1.259, -1.78], [-1.259, 3.777, -1.78], [-1.259, 6.294, -1.78], [-3.777, 3.777, -1.78], [1.259, 5.036, -0.89], [-1.259, 2.518, -0.89], [-1.259, 5.036, -0.89], [-3.777, 2.518, -0.89], [1.259, 2.518, -0.89], [-2.518, 5.036, 0.0], [0.0, 0.0, 0.0], [0.0, 2.518, 0.0], [0.0, 5.036, 0.0], [-2.518, 2.518, 0.0], [-2.518, 6.294, 0.89], [0.0, 1.259, 0.89], [0.0, 3.777, 0.89], [-2.518, 1.259, 0.89], [-2.518, 3.777, 0.89], [-1.259, 3.777, 1.78], [-1.259, 6.294, 1.78], [-3.777, 3.777, 1.78], [1.259, 3.777, 1.78], [-1.259, 1.259, 1.78], [-1.259, 5.036, 2.67], [-3.777, 2.518, 2.67], [1.259, 2.518, 2.67], [1.259, 5.036, 2.67], [-1.259, 2.518, 2.67], [0.0, 2.518, 3.561], [0.0, 5.036, 3.561], [-2.518, 2.518, 3.561], [-2.518, 5.036, 3.561], [0.0, 0.0, 3.561], [-2.535, 6.302, 4.423], [-2.508, 1.263, 4.422], [-0.032, 3.775, 4.445], [0.014, 1.254, 4.459], [-2.527, 3.77, 4.482], [-1.257, 6.306, 5.269], [1.194, 3.791, 5.301], [-1.213, 1.232, 5.321], [-1.286, 3.79, 5.394], [-3.765, 3.758, 5.402], [-1.27, 5.115, 6.211], [1.248, 5.025, 6.224], [1.238, 2.576, 6.24], [-3.78, 2.437, 6.269], [-1.256, 2.448, 6.294], [-2.54, 5.47, 6.993], [-0.01, 5.428, 7.048], [0.009, 2.498, 7.072], [-2.54, 7.106, 7.089], [-2.511, 2.047, 7.107], [-2.573, 4.953, 8.246], [-0.018, 4.977, 8.355], [0.028, 2.444, 8.402], [-2.539, 7.412, 8.436], [-2.454, 2.368, 8.456], [-1.42, 3.89, 9.463], [-1.157, 1.057, 9.71], [1.494, 3.318, 9.881], [-1.002, 6.304, 11.207], [-3.376, 3.95, 12.333], [-0.761, 2.757, 12.449], [1.613, 4.679, 12.514], [-0.847, 5.839, 13.806], [-2.107, 3.37, 15.152], [-0.181, 0.847, 15.168], [1.082, 3.384, 15.16], [-0.828, 5.898, 16.567], [1.669, 4.646, 17.9], [-0.837, 2.757, 17.869], [-3.358, 4.015, 17.925], [-0.869, 5.91, 19.258], [-2.097, 3.387, 20.63], [-0.268, 0.872, 20.619], [0.995, 3.412, 20.647], [-0.849, 5.933, 22.049]]}, "structure_relaxed_in_r2scan": {"lattice_angstrom": [[2.518, 5.035, 0.0], [-5.035, 2.518, 0.0], [-1.453, 1.928, 35.844]], "species": ["Zr", "Au", "Zr", "Au", "Zr", "Zr", "Zr", "O", "O", "O", "O", "O", "C", "C", "C", "C", "C", "C", "C", "C", "C", "C", "C", "C", "C", "C", "C", "C", "C", "C", "C", "C", "C", "C", "C", "C", "C", "C", "C", "C", "C", "C", "C", "C", "C", "C", "C", "C", "C", "C", "C", "C", "C", "C", "C", "C", "C", "C", "C", "C", "C", "C", "C", "C", "C", "C", "C", "C", "C", "C", "C", "C", "C", "C", "C", "C", "C", "C", "C", "C", "C", "C", "C", "C", "C", "C", "C", "C", "C", "C", "C", "C", "C", "C", "C", "C", "C", "O", "O", "O", "O", "O", "Zr", "Zr", "Zr", "Au", "Zr", "Zr", "Au", "Zr", "Au", "Zr", "Zr", "Zr", "Au", "Zr", "Zr", "Zr", "Au", "Zr", "Zr", "Zr"], "cartesian_positions_angstrom": [[-1.988, 2.036, -12.493], [-1.811, 5.189, -12.547], [-4.345, 3.453, -12.309], [0.881, 3.599, -11.105], [-1.597, 3.781, -9.819], [-1.581, 6.531, -9.865], [-1.13, 1.028, -9.588], [-2.631, 2.466, -8.427], [-0.157, 5.039, -8.468], [-2.559, 5.042, -8.371], [-0.161, 2.528, -8.354], [2.48, 5.005, -8.256], [-0.458, 5.04, -7.108], [-2.948, 2.527, -7.07], [-2.127, 5.041, -7.074], [-0.017, 2.529, -7.095], [-4.598, 2.538, -7.002], [-0.044, 3.783, -6.289], [-0.078, 6.291, -6.261], [-2.521, 3.787, -6.243], [0.05, 1.287, -6.245], [-2.431, 6.305, -6.212], [1.275, 3.798, -5.4], [-1.273, 1.244, -5.395], [-1.272, 3.732, -5.328], [-3.761, 3.835, -5.314], [-1.247, 6.288, -5.266], [1.254, 5.037, -4.484], [-1.263, 2.5, -4.461], [1.259, 2.547, -4.455], [-1.259, 5.023, -4.428], [-3.771, 2.532, -4.428], [0.0, 5.036, -3.561], [-2.518, 2.518, -3.561], [-2.518, 5.036, -3.561], [0.0, 0.0, -3.561], [0.0, 2.518, -3.561], [0.0, 6.294, -2.67], [-2.518, 3.777, -2.67], [-2.518, 6.294, -2.67], [0.0, 1.259, -2.67], [0.0, 3.777, -2.67], [1.259, 3.777, -1.78], [-1.259, 1.259, -1.78], [-1.259, 3.777, -1.78], [-1.259, 6.294, -1.78], [-3.777, 3.777, -1.78], [1.259, 5.036, -0.89], [-1.259, 2.518, -0.89], [-1.259, 5.036, -0.89], [-3.777, 2.518, -0.89], [1.259, 2.518, -0.89], [-2.518, 5.036, 0.0], [0.0, 0.0, 0.0], [0.0, 2.518, 0.0], [0.0, 5.036, 0.0], [-2.518, 2.518, 0.0], [-2.518, 6.294, 0.89], [0.0, 1.259, 0.89], [0.0, 3.777, 0.89], [-2.518, 1.259, 0.89], [-2.518, 3.777, 0.89], [-1.259, 3.777, 1.78], [-1.259, 6.294, 1.78], [-3.777, 3.777, 1.78], [1.259, 3.777, 1.78], [-1.259, 1.259, 1.78], [-1.259, 5.036, 2.67], [-3.777, 2.518, 2.67], [1.259, 2.518, 2.67], [1.259, 5.036, 2.67], [-1.259, 2.518, 2.67], [0.0, 2.518, 3.561], [0.0, 5.036, 3.561], [-2.518, 2.518, 3.561], [-2.518, 5.036, 3.561], [0.0, 0.0, 3.561], [-2.54, 6.301, 4.426], [-2.513, 1.26, 4.432], [-0.035, 3.776, 4.451], [0.016, 1.254, 4.462], [-2.525, 3.77, 4.485], [-1.266, 6.307, 5.271], [1.193, 3.79, 5.305], [-1.211, 1.244, 5.325], [-1.285, 3.78, 5.393], [-3.767, 3.77, 5.404], [-1.271, 5.111, 6.204], [1.262, 5.026, 6.223], [1.237, 2.575, 6.252], [-3.766, 2.447, 6.277], [-1.24, 2.458, 6.299], [-2.532, 5.467, 6.996], [0.001, 5.434, 7.015], [0.012, 2.522, 7.112], [-2.528, 7.109, 7.101], [-2.498, 2.043, 7.099], [-2.549, 4.945, 8.244], [0.015, 4.996, 8.311], [0.072, 2.385, 8.464], [-2.548, 7.362, 8.458], [-2.464, 2.346, 8.46], [-1.31, 3.838, 9.336], [-1.18, 0.973, 9.719], [1.55, 3.166, 9.988], [-0.952, 5.788, 11.342], [-3.468, 3.648, 12.471], [-0.807, 2.595, 12.476], [1.63, 4.554, 12.596], [-0.866, 5.74, 13.96], [-2.11, 3.296, 15.202], [-0.196, 0.772, 15.299], [1.049, 3.312, 15.23], [-0.841, 5.836, 16.677], [1.661, 4.582, 17.982], [-0.839, 2.706, 17.962], [-3.381, 3.963, 17.987], [-0.875, 5.855, 19.33], [-2.128, 3.346, 20.726], [-0.272, 0.824, 20.677], [0.967, 3.358, 20.682], [-0.847, 5.929, 22.108]]}}], "notes_on_the_results": {"notes": ["the search could add or remove atoms at the chemical potentials given, as if from a reservoir, and the interface energy includes what that gained; had the two crystals been their only source, with pure elements left over, the same cells would give −4.22 J/m², or less if those elements reacted in turn"]}, "run_times": ["structure search with the learned potential PET-MAD (122 atoms): 1,436 s on 16 vCPUs (AMD EPYC).", "r²SCAN relaxation in our DFT code (122 atoms): 152 s on 16 vCPUs (AMD EPYC).", "r²SCAN single point in our DFT code (122 atoms): 696 s on 16 vCPUs (Intel Xeon)."]}